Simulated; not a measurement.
{"formula": "PaUS4", "space_group": "I4_1/amd", "property": "magnetic ground state among collinear orders", "method": {"name": "r²SCAN", "program": "dft", "known_error": "On compounds of Ce, Yb and the actinides in our tests, it told rightly whether a magnet has a net moment or is an antiferromagnet in 29 of 41, and gave moments to 30 of 43 that have no magnetic order. Its competing phases and elements may have used any of our builds. Put on one zero, their energies agreed within 0.13 meV per atom in nine of ten, but about one magnetic run in fifty ended in another state."}, "notes": ["The moments are spins alone, and a site's is that within a sphere whose radius is about 0.4 of its atom's shortest bond.", "The values with spin–orbit coupling rest on a further run, with no atom moved and the spins started along c. All the others leave it out. A small change in an actinide's spin doesn't show that the coupling matters little.", "The polarisation is averaged over about 0.1 eV.", "Few compounds of Pa have been made, so a missing competing phase is likelier than usual.", "A partly filled 5f shell has several states in r²SCAN, and a calculation can end in one that is up to 0.1 eV per atom above the lowest, with another gap and another ranking of the magnetic orders.", "The moments on protactinium and uranium are the spins alone, without the orbital moment, which opposes the spin and is usually as large or larger. The real moments on protactinium and uranium, and their order, may be quite different, or they may vanish.", "r²SCAN can give a metal moments that are too large, or that the real one lacks, and can choose the wrong order."], "caution": "Some of these results are doubtful; see the notes after them.", "structure": {"origin_choice": 2, "cell": {"a": 6.538, "c": 13.036}, "sites": [["Pa", "4a", 0, 0.75, 0.125], ["U", "4b", 0, 0.25, 0.375], ["S", "16f", 0.2425, 0, 0]], "relaxed_in": "r²SCAN", "starting_structure": "a guess, made by putting other elements into another crystal's structure, and relaxing or resizing it with learned potentials"}, "values": {"magnetic_order": "ferromagnetic", "kind_of_order_is_decided_in_this_method": true, "net_moment_μB_per_formula_unit": 3.0, "magnetisation_T": 0.25, "site_moments_μB": {"Pa": 0.47, "U": 2.36, "S": -0.05}, "spin_polarisation_at_fermi_level_percent": 100, "whole_band_gap_of_the_insulating_spin_eV": 2.06, "with_spin_orbit": {"sizes_of_spin_moments_μB": {"Pa": 0.39, "U": 2.2}, "net_spin_moment_μB_per_formula_unit": 2.78}, "without_it_on_the_same_k_points": {"sizes_of_spin_moments_μB": {"Pa": 0.47, "U": 2.36}, "net_spin_moment_μB_per_formula_unit": 3.0}, "list_of_orders_from_another_structure_or_filling": [{"order": "parallel spins", "energy_meV_per_magnetic_atom": 0}, {"order": "parallel spins with another filling of the orbitals", "energy_meV_per_magnetic_atom": 6.8}, {"order": "spins opposed in half of the Pa–Pa pairs at 4.62 Å, 1/4 of the Pa–U pairs at 4.62 Å and all at 6.52 Å", "energy_meV_per_magnetic_atom": 9.9}, {"order": "spins opposed in all of the Pa–Pa pairs at 4.62 Å, half of the Pa–U pairs at 4.62 Å and none at 6.52 Å (0.4 μB on Pa)", "energy_meV_per_magnetic_atom": 15.2}]}, "ground_state": {"method": "r²SCAN", "program": "dft", "energy_above_hull_meV_per_atom": 0}, "notes_on_the_results": {"notes": ["By their coarse meshes of k-points, the list's energies can be several meV off.", "The runs in the list of orders had another structure, spin state or filling of the orbitals than the ground state, so their energies don't measure the coupling of its spins.", "This is the lowest state found from 25 collinear starts. The list's distances and energies, per Pa or U atom, are from rougher runs with fewer k-points, on one structure close to the final one. With the two compared states relaxed and with the full k-points, the best other state lies 9.6 meV per Pa or U atom higher. The list leaves out further states, from +15.3 up.", "Parallel spins gain 51 meV per Pa or U atom on leaving the crystal's symmetry, under which the electrons share a degenerate level's orbitals equally. That comes from filling some of those orbitals rather than others, together with the distortion, and mostly from the filling if the atoms hardly move.", "Spin–orbit coupling, which the search of orders leaves out, splits an f shell's levels by itself, so the real crystal may gain nothing by distorting.", "It is a half-metal, with its gap in the minority spin. r²SCAN puts the filled 5f levels of protactinium and uranium too high and the empty ones too low, which can close a gap, and then makes its magnetic order and spin polarisation unreliable.", "Spin–orbit coupling takes the ground state's density of states at the Fermi level from 0.57 to 0.70 per eV per atom."]}}